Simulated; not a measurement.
{"formula": "Mn2SiO4", "space_group": "Pnma", "property": "relaxed structure and ground state", "method": {"name": "r²SCAN+D4", "program": "dft", "in_general": "The crystal is relaxed with density functional theory in a plane-wave PAW code, using r²SCAN+D4, with spin. That is r²SCAN, a meta-GGA functional, with the D4 correction for dispersion forces. DFT starts from a learned potential's guess (PET-MAD or PET-OMat) where that lies near the starting structure, and from the starting structure too where the guess goes far. A few collinear magnetic orders are tried wherever a moment survives, and the relaxation keeps the starting symmetry unless such an order lowers it. All this is at 0 K, for perfectly ordered crystals, without zero-point energy, spin–orbit coupling or a Hubbard U. D4 adds an attraction between pairs of atoms, whose strength goes by their elements, their numbers of neighbours and their estimated charges, and a term for triples. For many elements the pairs' strength can change abruptly with the number of neighbours, which put steps of up to 40 meV per atom in the energies of their measured crystals as we scaled the cells. Such steps turned up with Be, Na, Mg, K, Ca, Cr, Mn, Fe, Co, Ni, Rb, Sr, Tc, Ru, Pd, In, Sn, Cs, Ba, Eu, Re, Os, Tl and Pb, though seldom with some of them. Smaller ones, of up to about 7 meV per atom, also turned up with some of the other elements, most often Mo and W."}, "notes": ["The dispersion term of r²SCAN+D4 can change abruptly with an atom's number of neighbours. As we scaled measured crystals' cells, this put steps of up to 36 meV per atom in the energies of some with Mn. We didn't check this crystal or its elements' references for such a step. One could make its cell and energy wrong."], "structure": {"cell": {"a": 10.481, "b": 6.235, "c": 4.882}, "sites": [["Mn", "4a", 0, 0, 0], ["Mn", "4c", 0.2182, 0.25, 0.4837], ["Si", "4c", 0.4029, 0.25, 0.9266], ["O", "4c", 0.0477, 0.25, 0.7113], ["O", "4c", 0.4063, 0.25, 0.258], ["O", "8d", 0.1648, 0.5403, 0.2857]], "relaxed_in": "r²SCAN+D4", "starting_structure": "a measured one from the Crystallography Open Database", "before_relaxation": {"space_group": "Pnma", "cell": {"a": 10.6, "b": 6.258, "c": 4.903}, "sites": [["Mn", "4a", 0, 0, 0], ["Mn", "4c", 0.2197, 0.25, 0.488], ["Si", "4c", 0.4034, 0.25, 0.9275], ["O", "4c", 0.044, 0.25, 0.711], ["O", "4c", 0.4069, 0.25, 0.2577], ["O", "8d", 0.1636, 0.5417, 0.2874]]}}, "values": {"volume_Å3_per_atom": 11.39, "density_g_per_cm3": 4.2, "formation_energy_eV_per_atom": -2.468, "band_gap_eV": 2.25, "least_direct_gap_eV": 2.28, "magnetic_order": "antiferromagnetic", "net_spin_moment_μB_per_formula_unit": 0.0, "largest_atomic_spin_moment_μB": 4.2}, "measured": ["Measured at an unlisted temperature: a = 10.600 Å, b = 6.258 Å and c = 4.903 Å (Yamazaki and Toraya, Journal of Applied Crystallography, 1999; COD 9015849). The relaxed volume is 1.9% smaller. In the measured cell, the relaxed fractional coordinates put every atom within 0.04 Å of its measured place."], "notes_on_the_results": {"notes": ["Relaxed Mn₂SiO₄: space group Pnma, 28 atoms in the primitive cell, 11.39 Å³ per atom, 4.20 g/cm³", "Neighbours: Mn1 has 6 O (2 at 2.16, 2 at 2.19 and 2 at 2.23 Å) [MnO₆ octahedron, angles 72 to 108°]. Mn2 has 6 O at 2.10 to 2.32 Å [MnO₆ octahedron, uneven bonds, angles 69 to 117°]. Si has 4 O (1 at 1.62, 2 at 1.64 and 1 at 1.66 Å) [SiO₄ tetrahedron, angles 103 to 115°]. O1 has 1 Si at 1.66 Å and 3 Mn (1 at 2.10 and 2 at 2.16 Å). O2 has 1 Si at 1.62 Å and 3 Mn (2 at 2.19 and 1 at 2.26 Å). O3 has 1 Si at 1.64 Å and 3 Mn (1 at 2.13, 1 at 2.23 and 1 at 2.32 Å). The shortest Mn–Si distance is 2.79 Å, Mn–Mn 3.12 Å and Si–Si 3.79 Å.", "Formation energy: −2.468 eV per atom, from antiferromagnetic δ-Mn (space group Im-3m, not its usual form), Si (space group Fd-3m) and O₂ molecules.", "Magnetism: antiferromagnetic, with no net moment. Spins are parallel out to 3.34 Å, and opposed in all of the Mn1–Mn2 pairs at 3.64 Å and in all at 3.74 Å. The spins form alternating (001) layers, 2.4 Å apart. The moments within atomic spheres, whose radii are about 0.4 of each atom's shortest bond and so grow with it, are Mn1 ±4.20, Mn2 ±4.16, O1 ±0.04, O2 ±0.08 μB.", "This is the lowest state found from 37 collinear starts. On the structure relaxed from parallel spins, rougher runs with fewer k-points give the states these energies in meV per Mn, by the share of pairs that are opposed: this order (none of Mn1–Mn1 at 3.12 Å and all of Mn1–Mn2 at 3.66 Å), −39; half of Mn1–Mn1 at 3.12 Å and 3/4 of Mn1–Mn2 at 3.66 Å, −37; all of Mn1–Mn1 at 3.12 Å, half of Mn1–Mn2 at 3.66 Å and all of Mn1–Mn1 at 5.80 Å, −36; parallel, 0. With each relaxed and with the full k-points, this state lies 40 meV per Mn below parallel spins. The list leaves out further states, from −35 up.", "Band gap (r²SCAN+D4): 2.25 eV, indirect, from the zone-boundary point k = (0, 0, 0.5) to Γ. The least direct gap is 2.28 eV, at Γ. Here k is in the reciprocal axes of the conventional cell."]}, "run_times": {"this_calculation": ["The learned potential PET-OMat, first guess at the structure, which DFT may not use (28 atoms): 11 s on 4 vCPUs (Intel Xeon).", "r²SCAN+D4 single point, 23 runs (spin-polarised): from 18 s (28 atoms, 16 k-points, light settings) to 92 s (56 atoms, 8 k-points, light settings) on 4 vCPUs, summing to 11 min.", "r²SCAN+D4 single point, 18 runs (spin-polarised): from 6 s (28 atoms, 16 k-points, light settings) to 22 s (28 atoms, 120 k-points) on 16 vCPUs, summing to 3.6 min.", "r²SCAN+D4 relaxation, 3 runs (28 atoms, 36 k-points, spin-polarised, 6 steps): 41 to 60 s each on 16 vCPUs (AMD EPYC), summing to 2.4 min.", "r²SCAN+D4 single point with band energies, 3 runs (28 atoms, 120 k-points, spin-polarised): from 26 s (bands at 15 k-points) to 79 s (bands at 25 k-points) on 16 vCPUs (AMD EPYC), summing to 2.4 min.", "Together these used 3.0 vCPU-hours."]}}